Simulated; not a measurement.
{"formula": "RbPb2P5O15", "space_group": "Pc", "property": "refractive index and optical absorption", "method": {"name": "r²SCAN by independent particles, moved to HSE06's gap, without excitons, local fields, phonons or spin–orbit coupling", "program": "dft", "known_error": "In our tests on 54 crystals with direct gaps over 1.2 eV, it missed the refractive index measured below the gap by 3% on average, while Abbe numbers were about a quarter too high, and absorption near the edge was often only half the measured."}, "notes": ["If p, d or f levels of Pb form a band edge, spin–orbit coupling mixes them, which can brighten a weak or forbidden transition, though not one that parity forbids, and can shrink the spread between polarisations.", "The onsets share the error of HSE06's gap. In our tests on 56 compounds of Tl, Pb or Bi, HSE06 without spin–orbit coupling missed the measured gap by 0.5 eV on average, and was usually too wide.", "The remaining notes are on the crystal's structure and ground state.", "The gap in r²SCAN is typically 20 to 30% too narrow, by our tests.", "With spin–orbit coupling a gap in r²SCAN is usually too narrow, so it needn't be nearer the real one than the gap without."], "caution": "Some of these results are doubtful; see the notes after them.", "values": {"refractive_index_at_long_wavelengths": 1.71, "electronic_permittivity": 2.91, "refractive_index_at_589_nm": 1.73, "refractive_index_at_589_nm_by_polarisation": {"along a": 1.72, "along b": 1.73, "perpendicular to the ab plane": 1.73}, "birefringence_at_long_wavelengths": 0.011, "birefringence_at_589_nm": 0.012, "abbe_number": 50, "onset_of_direct_absorption_at_1_per_μm_eV": 6.09, "onset_above_band_gap_eV": 0.31, "onset_of_direct_absorption_at_10_per_μm_eV": 6.4, "direct_absorption_at_589_nm_per_μm": 0, "efficiency_of_an_ideal_solar_cell_0.5_μm_thick_by_direct_absorption_percent": 0.0}, "structure": {"cell": {"a": 8.582, "b": 7.149, "c": 13.67, "beta": 128.18}, "sites": [["Rb", "2a", 0.0072, 0.1396, 0.0059], ["Pb", "2a", 0.19, 0.3326, 0.3681], ["Pb", "2a", 0.596, 0.3517, 0.2851], ["P", "2a", 0.1044, 0.3957, 0.6029], ["P", "2a", 0.4061, 0.1401, 0.992], ["P", "2a", 0.4298, 0.1516, 0.7887], ["P", "2a", 0.7675, 0.3607, 0.6168], ["P", "2a", 0.8166, 0.0358, 0.1959], ["O", "2a", 0.019, 0.4328, 0.471], ["O", "2a", 0.2079, 0.447, 0.1945], ["O", "2a", 0.2461, 0.2182, 0.6496], ["O", "2a", 0.2977, 0.0329, 0.4786], ["O", "2a", 0.3413, 0.2106, 0.861], ["O", "2a", 0.3895, 0.3014, 0.0551], ["O", "2a", 0.4377, 0.0562, 0.2841], ["O", "2a", 0.5741, 0.3542, 0.4893], ["O", "2a", 0.6041, 0.2705, 0.834], ["O", "2a", 0.6338, 0.0929, 0.0575], ["O", "2a", 0.799, 0.1116, 0.2904], ["O", "2a", 0.7918, 0.1849, 0.6985], ["O", "2a", 0.8268, 0.4724, 0.1976], ["O", "2a", 0.9338, 0.3067, 0.6021], ["O", "2a", 0.9984, 0.0843, 0.2099]], "relaxed_in": "r²SCAN", "starting_structure": "a measured one from the Crystallography Open Database"}, "ground_state": {"method": "r²SCAN", "program": "dft", "energy_above_hull_meV_per_atom": 10, "magnetic_order": "none"}, "notes_on_the_results": {"notes": ["Every transition is moved up by 0.91 eV, which makes the least direct gap 5.78 eV, as in HSE06. That is also its band gap.", "The transition across r²SCAN's least direct gap, at Γ, is forbidden or nearly so: its Kane energy 2|p|²/m is under 0.01 eV. The first transition at that point whose mean Kane energy is 1 eV or more lies 0.34 eV higher.", "Direct absorption that is under 1 per μm, but can still matter in a thick piece, begins at the least direct gap of 5.78 eV.", "Some polarisation reaches 1 per μm at 6.03 eV, and at 6.31 eV all of them do, a spread of 0.27 eV. The first polarisation lies nearly perpendicular to the ab plane and the last at 3° from a, 84° apart.", "Up to 13 eV, the mean ε₂, smoothed by 0.1 eV, has peaks of 3.0 at 8.0 eV and 2.8 at 11.5 eV.", "Spin–orbit coupling, which is left out, narrows the least direct gap by 0.48 eV, and may move the onsets by as much.", "The remaining notes are on the crystal's structure and ground state.", "The ground state's band edges weren't searched for again with spin–orbit coupling, so its gap with that may be too wide."]}, "run_times": {"this_property": ["HSE06 single point with band energies (46 atoms, 12 k-points, bands at 6 k-points): 52 s on 32 vCPUs (AMD EPYC).", "r²SCAN single point with independent-particle optics (46 atoms, 24 k-points, 12-point k-mesh for the optics, 292 bands, k·p interpolation between the k-points): 67 s on 16 vCPUs (AMD EPYC).", "r²SCAN single point with independent-particle optics (46 atoms, 24 k-points, 1 k-point for the optics, 87 empty bands): 36 s on 16 vCPUs (AMD EPYC).", "Together these used 55 vCPU-minutes."]}}